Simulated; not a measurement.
{"formula": "AgGa6", "space_group": "P4/mmm", "property": "electric field gradients and quadrupole couplings", "method": {"name": "r²SCAN", "program": "dft", "known_error": "In our tests on 74 crystals, 83 quadrupole couplings of various elements lay typically 10% from the measured ones, and within 25% four times in five, though small ones can be far off."}, "notes": ["The gradients are for atoms at rest. Vzz is the tensor's principal value of largest size. A coupling is the size of eQVzz/h, for the isotope's tabulated quadrupole moment Q (Stone, IAEA, INDC(NDS)-0833, 2021). A site's number counts its element's sites in the structure's order."], "caution": "Some of these results are doubtful; see the notes after them.", "structure": {"cell": {"a": 3.978, "c": 8.037}, "sites": [["Ag", "1a", 0, 0, 0], ["Ga", "1b", 0, 0, 0.5], ["Ga", "1c", 0.5, 0.5, 0], ["Ga", "4i", 0, 0.5, 0.2653]], "relaxed_in": "r²SCAN", "starting_structure": "a calculated one from the Alexandria database"}, "values": {"sites": {"Ag": {"Vzz_1e21_V_per_m2": -0.02}, "Ga1": {"Vzz_1e21_V_per_m2": -1.61, "asymmetry": 0.0, "Vzz_axis": "along c", "isotope": "69Ga", "quadrupole_coupling_size_MHz": 6.66, "highest_NQR_line_MHz": 3.33}, "Ga2": {"Vzz_1e21_V_per_m2": 0.97, "asymmetry": 0.0, "Vzz_axis": "along c", "isotope": "69Ga", "quadrupole_coupling_size_MHz": 4.03, "highest_NQR_line_MHz": 2.01}, "Ga3": {"Vzz_1e21_V_per_m2": -2.48, "asymmetry": 0.2, "Vzz_axis": "at right angles to c", "isotope": "69Ga", "quadrupole_coupling_size_MHz": 10.3, "highest_NQR_line_MHz": 5.16}}}, "ground_state": {"method": "r²SCAN", "program": "dft", "energy_above_hull_meV_per_atom": 111, "magnetic_order": "none"}, "notes_on_the_results": {"notes": ["At Ga1, a coarser mesh of k-points changes the gradient by 9%.", "By Löwdin's projections, Ga1's p orbital along the axis of Vzz holds 0.64 electrons, and the two across it 0.63 each on average; Ga2's p orbital along the axis of Vzz holds 0.63 electrons, and the two across it 0.72 each on average; Ga3's p orbital along the axis of Vzz holds 0.68 electrons, and the two across it 0.63 each on average. These counts move charge from anions to cations, so they compare only between sites with like neighbours, and to about 0.03 electron. In our tests an imbalance of under 0.2 electron followed the gradient poorly.", "At Ag, a coarser mesh of k-points may change the gradient by up to a quarter, or by 0.04 × 10²¹ V/m² where it is small.", "At Ag the asymmetry comes out as 0.00. Only Vzz is given as a value, and it shows only that the gradient is near zero, since in a metal so small a one may be mostly the k-mesh's noise."]}, "run_times": {"this_property": ["r²SCAN single point with electric field gradients (7 atoms, 3,150 k-points): 11 s on 16 vCPUs (AMD EPYC).", "r²SCAN single point with electric field gradients (7 atoms, 1,440 k-points): 18 s on 4 vCPUs (AMD EPYC).", "r²SCAN single point (7 atoms, 648 k-points): 17 s on 4 vCPUs (AMD EPYC).", "Together these used 5.3 vCPU-minutes."]}}